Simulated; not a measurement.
{"formula": "CaGe2", "space_group": "P-3m1", "property": "electric field gradients and quadrupole couplings", "method": {"name": "r²SCAN", "program": "dft", "known_error": "In our tests on 74 crystals, 83 quadrupole couplings of various elements lay typically 10% from the measured ones, and within 25% four times in five, though small ones can be far off."}, "notes": ["The gradients are for atoms at rest. Vzz is the tensor's principal value of largest size. A coupling is the size of eQVzz/h, for the isotope's tabulated quadrupole moment Q (Stone, IAEA, INDC(NDS)-0833, 2021). A site's number counts its element's sites in the structure's order."], "values": {"sites": {"Ca1": {"Vzz_1e21_V_per_m2": -0.05, "asymmetry": 0.0, "Vzz_axis": "along c (towards a neighbouring Ge)", "isotope": "43Ca", "quadrupole_coupling_size_MHz": 0.049, "highest_NQR_line_MHz": 0.011}, "Ca2": {"Vzz_1e21_V_per_m2": -1.57, "asymmetry": 0.0, "Vzz_axis": "along c (towards a neighbouring Ge)", "isotope": "43Ca", "quadrupole_coupling_size_MHz": 1.55, "highest_NQR_line_MHz": 0.332}, "Ge1": {"Vzz_1e21_V_per_m2": -8.72, "asymmetry": 0.0, "isotope": "73Ge", "quadrupole_coupling_size_MHz": 41.3, "highest_NQR_line_MHz": 6.88}, "Ge2": {"Vzz_1e21_V_per_m2": -8.68, "asymmetry": 0.0, "isotope": "73Ge", "quadrupole_coupling_size_MHz": 41.1, "highest_NQR_line_MHz": 6.85}, "Ge3": {"Vzz_1e21_V_per_m2": -8.61, "asymmetry": 0.0, "isotope": "73Ge", "quadrupole_coupling_size_MHz": 40.8, "highest_NQR_line_MHz": 6.8}, "Ge4": {"Vzz_1e21_V_per_m2": -4.93, "asymmetry": 0.0, "isotope": "73Ge", "quadrupole_coupling_size_MHz": 23.4, "highest_NQR_line_MHz": 3.89}}}, "structure": {"cell": {"a": 3.986, "c": 20.63}, "sites": [["Ca", "2c", 0, 0, 0.1198], ["Ca", "2d", "1/3", "2/3", 0.3733], ["Ge", "2c", 0, 0, 0.2729], ["Ge", "2d", "1/3", "2/3", 0.2198], ["Ge", "2d", "1/3", "2/3", 0.5266], ["Ge", "2d", "1/3", "2/3", 0.9751]], "relaxed_in": "r²SCAN", "starting_structure": "a calculated one from the Open Quantum Materials Database"}, "ground_state": {"method": "r²SCAN", "program": "dft", "energy_above_hull_meV_per_atom": 0, "magnetic_order": "none"}, "notes_on_the_results": {"notes": ["At Ge1, Ge2, Ge3 and Ge4, a coarser mesh of k-points may change the gradient by up to a quarter, or by 0.04 × 10²¹ V/m² where it is small."]}, "run_times": {"this_property": ["r²SCAN single point with electric field gradients, 2 runs (12 atoms): 9 s (441 k-points) and 14 s (882 k-points) on 16 vCPUs (AMD EPYC)."]}}